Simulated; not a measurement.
{"formula": "Mg2InPN4", "space_group": "Pmn2_1", "property": "point defect", "of": {"defect": "interstitial In"}, "method": {"name": "r²SCAN supercell at one k-point, searched from several starting structures in PBEsol, relaxed in VASP, given its energies by single points in our DFT code, corrected for its size, and set against HSE06's band edges", "program": "VASP 6.6.1 for the supercells' structures, with our DFT code for their energies, our DFT code for the band edges and the permittivity, and pydefect 0.10.1 for the correction", "known_error": "This sort of defect wasn't checked systematically, but donors' levels deeper than 0.1 eV were 0.4 eV from measured ones on average, and anion vacancies' 0.6 eV; formation energies were 0.5 eV off for Schottky and Frenkel pairs, nearly all in halides, and a like calculation of neutral oxygen vacancies was 0.8 eV off. All those tests but the oxygen vacancies' had VASP's energies for the supercells, and not our DFT code's. The cells weren't relaxed again in our DFT code, which would usually change the energies only slightly."}, "notes": ["Charges from +3 to +1 were calculated, in a supercell of 64 atoms whose images lie 10.0 Å apart. There, at one mean-value k-point, away from Γ, VASP relaxed 25 defect structures with PBEsol, and then, with r²SCAN, the best at each charge that the defect held. A relaxation stops, often at its first step in the second functional, once it is predicted to gain under 4 meV more in the first or 8 meV in the second, and that gain is counted. One that runs out of steps may have up to 50 meV left. The size correction (after Kumagai and Oba) uses a static permittivity of 7.8 to 9.9 by axis.", "Each charge's spin was chosen at a k-point that splits degenerate levels, and in PBEsol unless another came close there, so a higher one may be the true one.", "The remaining notes are on the crystal's structure and ground state.", "The gap in r²SCAN is typically 20 to 30% too narrow, by our tests."], "caution": "Some of these results are doubtful; see the notes after them.", "values": {"host_band_gap_eV": 3.22, "stable_charges": [3, 1], "further_charges_may_be_stable": true, "transition_levels": [{"charges": "+3/+1", "above_valence_band_eV": 2.4, "below_conduction_band_eV": 0.82}], "formation_energy_with_fermi_level_at_valence_band_top_eV": {"+3": 0.01, "+1": 4.81}, "formation_energy_with_fermi_level_in_mid_gap_eV": 4.84, "growth_for_these_energies": {"chemical_potentials_from_elements_at_0_K_eV": {"In": 0.0}, "in_equilibrium_with": ["the phases into which the crystal would decompose, in its place", "elemental In", "solid InN from the Materials Project"]}}, "structure": {"cell": {"a": 6.433, "b": 5.662, "c": 5.23}, "sites": [["Mg", "4b", 0.2472, 0.169, 0], ["In", "2a", 0, 0.3522, 0.4981], ["P", "2a", 0, 0.676, 0.9925], ["N", "2a", 0, 0.3938, 0.0828], ["N", "2a", 0, 0.6898, 0.6775], ["N", "4b", 0.2078, 0.8188, 0.1046]], "relaxed_in": "r²SCAN", "starting_structure": "a calculated one from the Alexandria database"}, "ground_state": {"method": "r²SCAN", "program": "our DFT code", "energy_above_hull_meV_per_atom": 8, "magnetic_order": "none"}, "notes_on_the_results": {"notes": ["Aligned by the mean electrostatic potential, HSE06's valence-band top lies 0.65 eV below r²SCAN's, and its conduction-band bottom 0.19 eV above r²SCAN's, whose gap is 2.38 eV with the supercell's settings. Unless it is said below, a deep level stays put while those edges move, so its depth changes by that edge's shift.", "The formation energies and levels are from single points in our DFT code with r²SCAN, at the same k-point, on the structures that VASP relaxed: the perfect cell's and the defect's at charges of +3, +2 and +1. The elements' energies are our DFT code's too, as the chemical potentials are. The structures, the spins, the orbitals that decide which states count and the band masses are VASP's. So are r²SCAN's own gap and band edges above.", "The level (+3/+1) is where those two charges cross, but the charge +2 may be stable between them, since no state was found that holds its electron, but with a calculated band mass of 0.3 free-electron masses that would be bound too tightly for a hydrogen-like model. The charge of +1 may not be stable at all, since the state at a charge of +2 may lie lower.", "At a charge of +3, it has 4 N at 2.09 to 2.18 Å, and one Mg atom has moved 2.7 Å away from it. At a charge of +1, it has 3 N at 2.03 to 2.44 Å, and one N atom has moved 1.2 Å off its site.", "By these energies the crystal can't form from N₂ at 1000 K and 1 bar (−1.03 eV for N), so, of the growths that its competing phases allow, the one that needs the least of that gas is taken, whether or not it is the best. These energies put the crystal 8 meV per atom above its competing phases of other formulas, which is within the functional's error, so it is taken as level with them, which narrows the chemical potentials' range or fixes them.", "No run was made at a negative charge, since the search stops where PBEsol shows no level of the defect's own for more electrons, so such a state isn't ruled out. At charges of +3 and +1, 14 of the structures began with this In exchanged with a nearby Mg or P. Low-lying results were relaxed at neighbouring charges too. The promising ones were relaxed with r²SCAN too, and were to count only where they lay over 0.05 eV below the best other structure. In VASP's runs with r²SCAN, those led to a lower structure than the rest of the search did, by 1.47 eV at +3. At +3 this In has taken the place of one Mg, and lies 0.16 Å from that site. So the defect is there really In on Mg's site, with an interstitial Mg 2.82 Å away. At +3 that Mg has 6 N at 2.08 to 2.47 Å, 2 Mg at 2.40 to 2.44 Å and 1 P at 2.47 Å. No barrier between the forms was calculated, so a higher one may persist, with other levels. Not every stable charge has that form, and a level between two forms holds only in equilibrium, since the atoms have to change places. At +1 a structure with this In on Mg's site and one with it sharing N's site are about equally low, so which of them the defect takes is uncertain. The distortions that might trap a carrier at +3 were sought only on the In and the atoms nearest it, which needn't include the displaced Mg. Once this In has the site of one Mg or P, and that atom lies about 3.5 Å away or more, the two are taken as separate defects, and aren't counted here. Those may together cost less.", "Where this defect's charge is +3, an atom has left its site, or a carrier lies some way off, so the defect has no clear centre. The size correction's point charge is then put at whichever of several places, among the defect's parts, makes the correction largest. One point charge describes so extended a defect only roughly, so that energy and its levels are less sure.", "These further numbers aren't settled. By r²SCAN's own states, at +3, +2 and +1, (+3/+2) lies 0.17 eV inside the conduction band.", "No charge more negative than +1 was calculated. The defect may rearrange again to take more carriers, so which of those are stable isn't known.", "These numbers aren't settled, and are only for information. With the Fermi level at the valence-band top, the formation energy came out at 7.98 eV at a charge of 0. Counted from the valence-band top, the runs put the level (+1/0) at 3.17 eV.", "The size correction reaches 2.9 eV, so the energy at a charge of +3 is less sure. Only its likeliest places were calculated, so a lower one may have been missed. Only the nearest neighbours are listed, so longer bonds may be left out. HSE06 often makes so wide a gap too narrow, by a few tenths of an eV or, in the widest, by over 2 eV, so levels may lie further from one edge or both than is given, and one just inside the true gap may be missed. The edges' error also passes into the formation energies of charged states, and of those with a shallow or localised carrier.", "Not all of r²SCAN's own states have the same form of the defect, so a level that is quoted between two of those can include the energy of a change of form."]}, "run_times": {"this_property": ["Our DFT code, r²SCAN single point, 5 runs: from 7 s (16 atoms, 48 k-points) to 74 s (65 atoms, 1 k-point, spin-polarised, charged cell) on 4 vCPUs (Intel Xeon), summing to 2.9 min.", "Our DFT code, HSE06 single point with band energies (16 atoms, 54 k-points, bands at 2 k-points): 54 s on 16 vCPUs (AMD EPYC).", "Our DFT code, r²SCAN single point with band energies (16 atoms, 108 k-points, bands at 4 k-points): 18 s on 4 vCPUs (AMD EPYC).", "Our DFT code, r²SCAN DFPT Γ-point phonons, permittivity and Born charges with their ground state (16 atoms, 96 k-points, further k-points of its own for the field's response): 52 s on 16 vCPUs (AMD EPYC).", "pydefect, finite-size charge corrections, 30 runs: 2 to 5 s each on 4 vCPUs, summing to 91 s.", "Its runs, timed or not, include those on the perfect crystal, and any on an element, but not those behind its hull of competing phases."]}}